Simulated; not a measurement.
{"formula": "ZrCo2SiB", "space_group": "I4mm", "property": "optical response and colour of a metal", "method": {"name": "r²SCAN", "program": "dft", "known_error": "In our tests on 21 metals, its reflectance near 633 nm missed the measured one by 4 percentage points in the median, but by 19 to 28 in copper, TiN and AuAl₂, and in an earlier test by 38 in VN."}, "notes": ["The spectrum is that of independent particles, without local fields or spin–orbit coupling. The free electrons' damping isn't calculated, but taken as 0.1 eV. The transitions between bands are smeared by 0.1 eV, and their lifetimes, which would smooth peaks and dips, are left out.", "A reflectance is a flat surface's at normal incidence, and the colour is that of its mirror reflection in daylight. They and ε are means over polarisations. The film is free-standing and has that mean ε, and the sunlight is AM1.5G. The sphere is far smaller than the wavelength, and a value for a range is a mean over photon energy.", "The lowest plasmon is taken as the first energy at which ε₁ rises through zero with an ε₂ under 2, or under 5 if that zero is sharp. The strongest peak of energy loss can lie far higher. Over 8 eV ε₁ often grazes zero, so the plasmon can be many eV wide, and another zero could have counted. Its energy hasn't been tested against measurement.", "The remaining notes are on the crystal's structure and ground state.", "r²SCAN puts the magnetic metals Cr, Fe and Co too low in energy beside many of their compounds, so one that has been made can seem unstable, most of all where that element is among its competing phases."], "values": {"unscreened_plasma_energy_of_free_electrons_eV": 4.43, "least_unscreened_plasma_energy_over_polarisations_eV": 3.7, "polarisation_of_plasmon_and_onset": "along c", "lowest_plasmon_eV": 18.56, "interband_onset_eV": null, "reflectance_percent": {"450 nm": 44, "550 nm": 48, "633 nm": 52, "650 nm": 53}, "permittivity_at_633_nm": {"ε1": -1.9, "ε2": 17}, "interband_ε2": {"0.5 eV": 53, "0.75 eV": 30, "1 eV": 25, "1.25 eV": 28, "1.5 eV": 25, "2 eV": 17, "3 eV": 12, "5 eV": 9.4}, "plasmonic_quality_−ε1/ε2_at_633_nm": 0.11, "colour_CIELAB": {"L*": 75, "a*": 2, "b*": 5, "C*": 6}, "sunlight_absorbed_by_an_opaque_piece_percent": 44, "daylight_through_a_10_nm_film_percent": 30, "width_of_hyperbolic_range_eV": 0.0, "absorption_of_a_small_sphere_in_water_um2_per_um3": {"400 to 700 nm": 17, "700 to 1350 nm": 5.2}, "mean_interband_ε2_from_800_to_2500_nm": 31}, "structure": {"cell": {"a": 3.603, "c": 9.01}, "sites": [["Zr", "2a", 0, 0, 0], ["Co", "4b", 0, 0.5, 0.2314], ["Si", "2a", 0, 0, 0.3759], ["B", "2a", 0, 0, 0.6174]], "relaxed_in": "r²SCAN", "starting_structure": "a calculated one from the Open Quantum Materials Database"}, "ground_state": {"method": "r²SCAN", "program": "dft", "energy_above_hull_meV_per_atom": 47, "magnetic_order": "none"}, "notes_on_the_results": {"notes": ["The free electrons' plasma energy is 4.43 eV (3.7 across c and 5.6 along c). The plasmon is given for light polarised along c, where the crystal conducts best. That polarisation's ε₁ first rises through zero at 1.91 eV, but with an ε₂ of 9.8 that is too damped to count as a plasmon. The lowest zero that is sharp, or has little loss, is the plasmon at 18.56 eV.", "Up to 8 eV, the mean ε₂ of the transitions between bands has local peaks of 13 at 4.4 eV and 11 at 6.2 eV. For light polarised along c, the ε₂ of the transitions between bands is already over 1 at 0.3 eV, the lowest energy that is looked at, so no onset is given. A clear window, in which it stays under 1 just above the plasmon, is looked for only where the plasmon lies under 5 eV.", "At 633 nm, by axis, ε is −3.3 + 21i across c and 0.83 + 10i along c. Depending on the polarisation, it reflects 58% across c and 41% along c, a contrast of 17 points.", "The absorption of a small sphere of it in water has no strong, clear peak between 0.5 and 5 eV, but rises to 49 μm² per μm³ by 5 eV. The sphere's plasmon needs ε₁ near −3.5 and a small ε₂.", "From 4.16 eV to 5.22 eV, ε₁ is negative for one polarisation and positive for another, and that is the widest of several such stretches. But to count as hyperbolic it has to be larger in size than ε₂ in both, and no such range is 0.05 eV wide. Within that stretch it comes nearest at 4.51 eV, where ε is 1.7 + 12i across c and −1.6 + 11i along c."]}, "run_times": {"this_property": ["r²SCAN single point with independent-particle optics (5 atoms, 972 k-points, 486-point k-mesh for the optics, 63 bands, k·p interpolation between the k-points): 32 s on 4 vCPUs (AMD EPYC)."]}}